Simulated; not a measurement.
{"fragment": "AlI3", "formula": "AlI3", "covered_by": "CO*, 8 in the cell, or 8.5 a nm²", "face": "NiAl(110)", "about": "Part of a network of reactions for the thermal atomic layer deposition of NiAl on itself. The slab was cut from the crystal at rev-vdW-DF2's lattice (a = 2.881 Å), and is 6.2 Å thick, with its lowest 50% of atoms held and Al and Ni outermost. In rev-vdW-DF2 it had the lowest surface energy of 8 endings of 5 low-index faces that aren't polar, each in its smallest cell, at chemical potentials midway between those of the film's equilibria with its two neighbouring solids. In rev-vdW-DF2's tests of this slab with Cl, CO and an adatom, a finer k-mesh than the energies' moved an energy of adsorption by up to 0.02 eV (1.2%), a wider cell (where the site was the same) by 0.01 eV (1.1%), and more held layers by 0.04 eV (2.9%), where the percentages are of those energies' mean size.", "method": "Plane-wave PAW DFT in our DFT code. rev-vdW-DF2 made the structures and vibrations, from starts that learned potentials proposed, and r²SCAN+rVV10, optB88-vdW and RPBE are single points on those structures. optB88-vdW is close kin to rev-vdW-DF2, so their agreement shows little. RPBE has no dispersion, so it binds large fragments too weakly, to the slab and to each other. A star marks what is adsorbed. Energies are electronic, with no zero-point energy unless they say so. PET-MAD ran with D3 dispersion. The slab is Al32Ni32, with its lowest 32 atoms held, in a cell of 0.94 nm² by 25 Å, with a dipole correction. Its k-mesh is 2×2 shifted for structures and 3×3 for energies, which are extrapolated from a Gaussian smearing of 0.2 eV. Each energy had a search for lower electronic states. rev-vdW-DF2's also tested for a magnet, and the other methods have spin only where it found one. In a bond or a structure the slab's atoms are marked (s) and the layer's (l), and z is from the slab's highest atom under the layer alone. Atoms count as bonded within 1.22 times the sum of their covalent radii plus 0.1 Å, and hollows of different stacking aren't told apart. Wavenumbers are with the slab held still, so by the reduced mass the stretch of a bond to one of its atoms is too low, by up to about half where that atom is much the lighter. The layer is held still too, so the stretch of a heavy atom's bond to one of its light atoms can be several times too low. The layer's copies are spectators, and whatever the equation names is added to them. Every structure has that same count, which stay whole on the slab but are arranged anew, and its energy is taken against the layer alone, as its own search arranged it, which needn't be the lowest way. What is added can squeeze the spectators into the rest of a small cell, which can cost more than on a wide face at this coverage. Only a metal atom that is added, bare or in a complex, may bond to spectators, and not if one of its ligands is their like. Any other bond to one counts as another species, and so as another step. Whether such a layer would form, or last at a process's temperature, isn't tested here.", "the_layer_alone_in_rev-vdW-DF2": {"copies_by_their_bonds": {"C to 1 Ni": 8}}, "known_errors": ["Against 9 binding energies of H, O and small molecules on Ru, Rh and Ir, derived from measurements, the mean absolute error was 0.33 eV (29% of the mean size) in rev-vdW-DF2, 0.49 (43%) in r²SCAN+rVV10, 0.33 (29%) in optB88-vdW and 0.29 (25%) in RPBE. In rev-vdW-DF2, all of them were too strong. RPBE's error is mostly that of NH₃ and two alkanes, which it binds too weakly or not at all. In rev-vdW-DF2, 7 differences between them of over 0.2 eV (0.61 on average) were 25% off, and 100% had the right sign. So rev-vdW-DF2 missed our pass mark (0.2 eV and 25%, with differences under 50% off and 85% right in sign). Trends between faces are barely tested. No measured case had a halogen, a precursor or a large ligand, or was on Mo or a compound.", "In all 26 whole reactions that were checked against tabulated enthalpies (of metal halides, carbonyls and RuO₄), all four methods put the way from the gaseous precursor to the film too far uphill, by a mean 1.6 to 1.9 eV a molecule (47% to 57% of the mean size). Their spread doesn't show this error, and how it's shared among the steps is unknown.", "That check is of clean faces. Among spectators only two values were checked, water's binding among O on Ru and CO's barrier to burning among O on Rh (with 0.44 of a layer, against the measured 0.5), and the mean absolute error was 0.18 eV (20% of the mean size) in rev-vdW-DF2, 0.33 (37%) in r²SCAN+rVV10, 0.18 (21%) in optB88-vdW and 0.27 (30%) in RPBE. These are too few for a pass.", "A lower arrangement may exist. A fragment that is no step's reactant has seldom had such a start.", "Of 161 random states and tops on covered faces, a search twice as long from another seed found one lower by over 0.1 eV for 29 (18%), by 1.12 eV at most, and only a higher one for 25. It found one for 1 of the 2 that had none.", "In 14 random cases with no spin in the narrower cells, VASP's r²SCAN+rVV10 gave the saddles' heights over their two ends within 0.008 eV of this program's on average (1.0% of their mean size), and 0.04 eV at worst."], "search": "The learned potential PET-MAD relaxed 56 starts, and then 48 changes to the lowest. The starts brought the free molecule down onto the layer or into a hole in it, or took its poses from the clean face, so a lower form may lie behind a barrier. Some were set aside, as one of the slab's atoms left its site (1 start); two spectators came within bonding distance (1 start). Another learned potential relaxed the lowest again. DFT relaxed 3 of the proposed structures.", "reaction": "AlI3(g) → AlI3*", "its_energy_eV": {"covered": {"rev-vdW-DF2": -0.52, "r²SCAN+rVV10": -0.62, "optB88-vdW": -0.74, "RPBE": 0.41, "range": "1.15 eV, 201% of their mean size (0.22 eV without RPBE)", "signs": "differ, but only by RPBE's"}, "clean": {"rev-vdW-DF2": -2.06, "r²SCAN+rVV10": -2.22, "optB88-vdW": -2.06, "RPBE": -0.83}}, "rise_from_the_clean_face_eV": {"rev-vdW-DF2": 1.53, "r²SCAN+rVV10": 1.6, "optB88-vdW": 1.32, "RPBE": 1.24, "range": "0.36 eV, 25% of their mean size (0.28 eV without RPBE)", "signs": "agree"}, "in_rev-vdW-DF2": {"bonded": "it lies clear of the slab; Al to a spectator's O", "bonded_on_the_clean_face": "Al to 2 Al and 1 Ni; I to 1 Al (×2); I to 1 Ni", "bonds_to_the_slab_Å": "none, and the nearest contact is 4.99 Å", "own_bonds_Å": {"Al1–I2": 2.5, "Al1–I3": 2.5, "Al1–I4": 2.5}, "bader_charge_e": 0.15, "bader_charges_e": {"Al1": 2.14, "I2": -0.66, "I3": -0.66, "I4": -0.67}, "work_function_eV": {"the_layer_alone": 5.56, "with_it": 6.21}, "wavenumbers_cm-1": "18 21 23 38 39 43 69 69 128 179 387 387", "to_the_nearest_spectators_Å": ["Al1–O(l) 2.12", "I2–O(l) 3.58", "I3–O(l) 3.59"], "structure_Å": "Al1 0.00 0.00 4.99; I2 0.22 2.45 5.41; I3 -2.24 -1.02 5.42; I4 2.04 -1.44 5.14; O(l) -0.08 0.05 2.87; O(l) 2.61 1.62 2.87; O(l) -0.69 -3.01 2.88"}, "notes": ["AlI3* is bound differently on the clean face (Al to 2 Al and 1 Ni; I to 1 Al (×2); I to 1 Ni), so the two faces' values are of unlike states."], "doubts": ["Some of these results are doubtful; see the notes after them."], "notes_on_the_results": {"doubts": ["On PET-MAD 35 of 112 starts of AlI3* on the clean face broke up, so it may split as it lands. Its state is only the lowest that stayed whole."]}, "run_times": ["a search for a fragment's layers with the learned potential PET-MAD (104 atoms): 2,151 s on 16 vCPUs (AMD EPYC).", "anneals by molecular dynamics, and relaxations with a learned potential, and not DFT (80 atoms): 96 s on one shared H100.", "relaxations with a learned potential, and not DFT, 2 runs (80 to 84 atoms): 1 to 2 s each on one shared H100.", "rev-vdW-DF2 relaxation of a slab in our DFT code, 7 runs (80 to 84 atoms): 92 to 183 s each on 16 vCPUs (AMD EPYC, Intel Xeon).", "rev-vdW-DF2 single point on a slab in our DFT code, with a search for lower electronic states, 4 runs (80 to 84 atoms): 23 to 725 s each on 16 vCPUs (AMD EPYC, Intel Xeon).", "a search for a fragment's poses with the learned potential PET-MAD (68 atoms): 404 s on 16 vCPUs (AMD EPYC).", "a search for a fragment's poses among spectators with the learned potential PET-MAD (84 atoms): 516 s on 16 vCPUs (Intel Xeon).", "r²SCAN+rVV10 single point on a slab in our DFT code, with a search for lower electronic states, 2 runs (80 to 84 atoms): 148 to 217 s each on 16 vCPUs (AMD EPYC).", "optB88-vdW single point on a slab in our DFT code, with a search for lower electronic states, 2 runs (80 to 84 atoms): 31 to 106 s each on 16 vCPUs (AMD EPYC, Intel Xeon).", "RPBE single point on a slab in our DFT code, with a search for lower electronic states, 2 runs (80 to 84 atoms): 43 to 49 s each on 16 vCPUs (Intel Xeon).", "rev-vdW-DF2 force constants of an adsorbate by finite differences in our DFT code (84 atoms): 462 s on 16 vCPUs (Intel Xeon)."]}